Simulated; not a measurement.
{"property": "hyperfine couplings of a paramagnetic defect, as ESR and ENDOR would see them", "host": "polar orthorhombic HfO₂", "formula": "HfO2", "defect": "F on a site of O next to La on a site of Hf", "symbol": "F_O–La_Hf", "charge": -1, "spin_S": "1/2", "lies_on": "site 1 of O's 2 kinds (3 Hf at a mean 2.10 Å in the crystal)", "method": "Every coupling is calculated by DFT, and not measured, in the plane-wave PAW program VASP 6.6.1 (a patched build), with the tensors as in Szász, Hornos, Marsman and Gali (Phys. Rev. B 88, 075202). Each is under its method's name: the screened hybrid HSE06; DD-PBE0, an unscreened hybrid with a share of 1/ε∞ = 0.212 of exact exchange (with ε∞ from r²SCAN in our DFT code); the meta-GGA r²SCAN; or the GGA PBEsol. With less exact exchange a trapped carrier tends to spread further. The cell has 144 sites, on r²SCAN's lattice from our DFT code, with the Γ point alone, a cutoff of 400 eV and the PAW files F, Hf_sv, La_GW and O. The starting structure and the spin came from an earlier search over sites, shapes and spins, in r²SCAN and HSE06 in our DFT code. HSE06 relaxed it at that spin, aiming at forces under 0.05 eV/Å. Each method was then made self-consistent at that one structure and spin, from HSE06's orbitals. The contact term includes VASP's perturbative term for the core's polarisation at F and O, which VASP finds with a GGA's potential in every method. It leaves out the frozen core's polarisation at Hf and La. No quadrupole coupling is given for La and Hf, as the field gradient there depends too much on the PAW file or on spin–orbit coupling. The calculation is scalar-relativistic, with no spin–orbit coupling, and so has no g shift and no orbital term. It has no vibrations either. Nuclear spins, moments and abundances are from EasySpin's table, after Stone (IAEA INDC(NDS)-0658 and 0650).", "lab_check": "Couplings of a host's own d metal, or of a guest like it, with spin in its d shell are hardly checked, and may be as poor as those of other transition metals. For transition-metal guests' own nuclei, the method missed its check against 28 measured couplings: HSE06's median error in a coupling's size was 39%, with 8 within 30%. DD-PBE0's was 39%, r²SCAN's 51% and PBEsol's 48%. Even the 16 d³ and d⁵ ions of V to Fe, which have little orbital moment, were all too small in size in HSE06, by 30 to 57%. The 5 d⁷ and d⁸ ions of Co, Ni and Cu, whose orbital term is left out, were all too large, by 15 to 216%. For nuclei other than transition-metal guests' own, the method passed its check against 73 measured couplings of 45 centres: HSE06's median error in a coupling's size was 7%, with 65 within 30%. DD-PBE0's was 7%, r²SCAN's 10% and PBEsol's 19%. HSE06's median error in 16 measured quadrupole couplings' sizes was 8%, and 58 of 71 centres had the point group of their source's model. Signs weren't checked, and many of the measured values were read from abstracts or from others' tables. Another 8 measured centres have no finished calculation.", "known_error": "In tests in HSE06 on a few centres, the largest coupling of the atom with the most spin changed by up to 7% in a cell twice as large (5 centres, in SiC, AlN, Si₃N₄ and HfO₂), by up to 3% with a higher cutoff and finer grids (9 centres), and by under 1% when relaxed further (10). In the first two of those tests, weaker couplings changed by up to 11% and 6%. All of those were at the Γ point. For five more centres in smaller cells of InGaZnO₄, In₂O₃ and ZnO, three of them at a mean-value point, the higher cutoff and finer grids changed none by over 4%. In narrower gaps the spin reaches further, and the errors are larger: for Se⁺ in Si, in PBEsol, 512 sites on a mesh changed the nearest Si's coupling by about 20%, and a weaker one by over a factor of two. Each PAW file was tested on a few small radicals or free ions, against all-electron X2C in PySCF in the same functional, with the coupling's operator by our own code. Each isotope below has VASP's error in a for the worst test with s-like spin, and for the worst with pure p or d spin, whose a comes from polarisation alone, where there was such a test. Those errors are percentages of the all-electron HSE06 value, and a positive one lies on the side away from zero. With p or d spin, much of r²SCAN's and PBEsol's difference from HSE06 in a is this error in the core's treatment, so b and the atoms' spins compare the functionals more fairly. The field gradients weren't tested in that way. Quadrupole couplings of B, Zn, Ga, Ge and In may be somewhat off. Searching 61 defects again, with three times the random moves, found a lower state at 7 of their 183 stable charges (4%).", "definitions": "Couplings are for H = S·A·I, with the state's whole spin S, and include the sign of the isotope's magnetic moment. The isotropic part a is the contact term. The axial part b is half of the dipolar principal value of largest size, so an axial tensor has a + 2b along its axis and a − b across it. At g = 2, 28.0 MHz splits a line by 1 mT. Vzz is the electric field gradient's principal value of largest size, and η is |Vxx − Vyy|/|Vzz|. In the methods other than HSE06, b and Vzz are from the principal values whose axes lie nearest to HSE06's. An atom's spin is the net spin, in electrons, of all the space that is nearer to it than to any other atom, so a vacancy's is shared among its neighbours. The parts by angular momentum are those within its PAW sphere, which misses much of a diffuse orbital and can take in some of a neighbour's. Places are in Å from the defect's middle. They and the axes are in the Cartesian frame of the primitive cell below. A small v is a vacancy.", "notes": ["In the search this charge was never the lowest, at any Fermi level in the gap, so it would be seen only out of equilibrium, as after light or irradiation.", "Spin lies in the d shell of Hf. Except in high-spin d⁵ and octahedral d³, the missing orbital term can change its couplings by up to a factor of three, or even their sign.", "In the search for starts this host's cell held electrons even around isovalent Zr, so a weakly held electron may be partly the host's own."], "structure_in_HSE06": {"in_words": "One F lies 0.36 Å from a 3-fold site of O, with 2 Hf at 2.15 to 2.17 Å, 1 La at 2.47 Å and 5 O at 2.58 to 2.74 Å. One La lies on a 7-fold site of Hf, with 7 O at 2.20 to 2.77 Å and 1 F at 2.47 Å. Those two atoms are 2.47 Å apart.", "atoms_as_element_x_y_z_spin": ["F -0.36 -0.48 1.08 0.01", "La 0.36 0.48 -1.08 0.00", "Hf 0.77 -2.23 1.58 0.28", "Hf -2.17 0.62 1.53 0.00", "O 1.18 -1.36 -1.97 0.00", "O 1.72 1.72 0.29 0.00", "O -1.64 -0.51 -1.89 0.00", "O 1.93 1.69 -2.42 0.00", "O -0.92 2.05 -2.42 0.00", "O -1.09 1.92 0.28 0.00", "O -1.57 -0.38 3.35 0.00", "O 2.14 -0.94 0.49 0.07", "O -2.89 -1.10 0.72 0.00", "O 1.09 -1.15 3.32 0.04", "O -0.97 -3.07 0.14 0.01", "O -0.83 1.93 2.74 0.00", "Hf 2.84 -2.15 3.93 0.22"]}, "spin_on_all_atoms_by_element": {"HSE06": {"F": 0.01, "Hf": 0.62, "La": 0.0, "O": 0.36}, "DD-PBE0": {"F": 0.01, "Hf": 0.62, "La": 0.0, "O": 0.37}, "r²SCAN": {"F": 0.01, "Hf": 0.63, "La": 0.0, "O": 0.36}, "PBEsol": {"F": 0.01, "Hf": 0.62, "La": 0.01, "O": 0.37}}, "isotopes": {"¹⁹F": {"I": "1/2", "γ/2π_MHz/T": 40.078, "natural_abundance_percent": 100.0, "tests_on_radicals": {"with s-like spin": {"all_electron_a_in_HSE06_MHz": 999, "VASP's_error_percent": {"HSE06": -1, "r²SCAN": 7, "PBEsol": 0}}, "with pure p spin": {"all_electron_a_in_HSE06_MHz": 153, "VASP's_error_percent": {"HSE06": 32, "r²SCAN": 205, "PBEsol": 59}}, "VASP's_error_in_b_in_HSE06_percent": 1}}, "¹³⁹La": {"I": "7/2", "γ/2π_MHz/T": 6.061, "Q_barn": 0.2, "natural_abundance_percent": 99.91, "tests_on_radicals": {"with pure d spin": "none", "with s-like spin": {"all_electron_a_in_HSE06_MHz": 2920, "VASP's_error_percent": {"HSE06": -8, "r²SCAN": -11, "PBEsol": -17}}, "VASP's_error_in_b_in_HSE06_percent": -2}}, "¹⁷⁷Hf": {"I": "7/2", "γ/2π_MHz/T": 1.728, "Q_barn": 3.37, "natural_abundance_percent": 18.6, "tests_on_radicals": {"with pure d spin": "none", "with s-like spin": {"all_electron_a_in_HSE06_MHz": 511, "VASP's_error_percent": {"HSE06": 10, "r²SCAN": 10, "PBEsol": 12}}, "VASP's_error_in_b_in_HSE06_percent": -7}}, "¹⁷O": {"I": "5/2", "γ/2π_MHz/T": -5.774, "Q_barn": -0.0256, "natural_abundance_percent": 0.038, "tests_on_radicals": {"with s-like spin": {"all_electron_a_in_HSE06_MHz": -275, "VASP's_error_percent": {"HSE06": 3, "r²SCAN": 15, "PBEsol": 6}}, "with pure p spin": {"all_electron_a_in_HSE06_MHz": -58.8, "VASP's_error_percent": {"HSE06": 5, "r²SCAN": 69, "PBEsol": 19}}, "VASP's_error_in_b_in_HSE06_percent": 2}}}, "about_the_shells": "No symmetry was imposed on the runs. The approximate point group has those of the crystal's operations that keep the nearby atoms within 0.07 Å (0.2 Å in a flexible network, if its bonds match), and the main spins and their couplings within 15%, in HSE06 or on a mesh if one was run. Spins and tensors are averaged over it, since the supercell and its k-point often have less symmetry than the defect. Where they split like nuclei by more than that, the group found is too low. A shell is the nuclei of one element that lie about as far from the defect's middle and whose principal values match within about 5% of the largest, by symmetry or by chance. Its values are their mean, and its place, neighbours and axis are those of one of them. Only the defect's own atoms, those with the most spin and the most strongly coupled are given, and none that lies nearly as close to the defect's image in the next cell. The values are for one frozen structure, whose spin can be gathered on fewer atoms than ESR finds. A real centre that hops or tunnels between like distortions shows their average, and one on another of the host's sites may differ.", "approximate_point_group": "C1", "shells": [{"nucleus": "¹⁹F", "count": 1, "role": "the defect's own", "place_Å": "-0.36 -0.48 1.08", "from_the_nearest_atom_with_the_most_spin_Å": 2.15, "neighbours": "2 Hf at 2.15 to 2.17 Å and 1 La at 2.47 Å", "spin_on_each_atom": {"HSE06": 0.007, "DD-PBE0": 0.007, "r²SCAN": 0.007, "PBEsol": 0.007}, "isotropic_a_MHz": {"HSE06": -2.8, "DD-PBE0": -2.47, "r²SCAN": 1.95, "PBEsol": -2.24}, "core's_part_of_a_in_HSE06_MHz": -0.69, "axial_b_MHz": {"HSE06": 3.73, "DD-PBE0": 3.7, "r²SCAN": 3.44, "PBEsol": 3.44}, "principal_values_in_HSE06_MHz": [-7.37, -5.7, 4.66], "axis_of_b_in_HSE06": "0.86 0.51 0.03"}, {"nucleus": "¹³⁹La", "count": 1, "role": "the defect's own", "place_Å": "0.36 0.48 -1.08", "from_the_nearest_atom_with_the_most_spin_Å": 3.82, "neighbours": "7 O at 2.20 to 2.77 Å and 1 F at 2.47 Å", "spin_on_each_atom": {"HSE06": 0.003, "DD-PBE0": 0.004, "r²SCAN": 0.004, "PBEsol": 0.006}, "spin_in_its_sphere_in_HSE06": {"d": 0.002, "f": 0.001}, "isotropic_a_MHz": {"HSE06": 2.75, "DD-PBE0": 2.76, "r²SCAN": 3.58, "PBEsol": 3.33}, "axial_b_MHz": {"HSE06": 0.8, "DD-PBE0": 0.82, "r²SCAN": 0.86, "PBEsol": 0.92}, "principal_values_in_HSE06_MHz": [4.35, 2.16, 1.75], "axis_of_b_in_HSE06": "0.81 -0.35 0.47"}, {"nucleus": "¹⁷⁷Hf", "count": 1, "place_Å": "0.20 -4.49 4.01", "from_the_nearest_atom_with_the_most_spin_Å": 3.36, "neighbours": "7 O at 2.06 to 2.22 Å", "spin_on_each_atom": {"HSE06": 0.018, "DD-PBE0": 0.018, "r²SCAN": 0.02, "PBEsol": 0.024}, "spin_in_its_sphere_in_HSE06": {"s": 0.001, "p": 0.001, "d": 0.017}, "isotropic_a_MHz": {"HSE06": 29.2, "DD-PBE0": 29.4, "r²SCAN": 26.0, "PBEsol": 27.8}, "axial_b_MHz": {"HSE06": -0.89, "DD-PBE0": -0.92, "r²SCAN": -0.87, "PBEsol": -1.08}, "principal_values_in_HSE06_MHz": [30.8, 29.3, 27.4]}, {"nucleus": "¹⁷O", "count": 1, "place_Å": "1.73 -3.68 2.79", "from_the_nearest_atom_with_the_most_spin_Å": 2.12, "neighbours": "4 Hf at 2.12 to 2.22 Å", "spin_on_each_atom": {"HSE06": 0.096, "DD-PBE0": 0.096, "r²SCAN": 0.093, "PBEsol": 0.088}, "spin_in_its_sphere_in_HSE06": {"s": 0.001, "p": 0.025}, "isotropic_a_MHz": {"HSE06": -10.7, "DD-PBE0": -10.4, "PBEsol": -6.1}, "core's_part_of_a_in_HSE06_MHz": 4.7, "axial_b_MHz": {"HSE06": -7.41, "DD-PBE0": -7.39, "r²SCAN": -7.5, "PBEsol": -6.6}, "principal_values_in_HSE06_MHz": [-25.5, -3.73, -2.91], "axis_of_b_in_HSE06": "0.56 0.72 -0.41", "quadrupole_coupling_eQVzz/h_MHz": {"HSE06": 0.86, "DD-PBE0": 0.86, "r²SCAN": 0.86, "PBEsol": 0.84}, "η_in_HSE06": 0.87}, {"nucleus": "¹⁷O", "count": 1, "place_Å": "2.14 -0.94 0.49", "from_the_nearest_atom_with_the_most_spin_Å": 2.17, "neighbours": "3 Hf at 2.08 to 2.17 Å and 1 La at 2.77 Å", "spin_on_each_atom": {"HSE06": 0.071, "DD-PBE0": 0.071, "r²SCAN": 0.069, "PBEsol": 0.066}, "spin_in_its_sphere_in_HSE06": {"s": 0.001, "p": 0.022}, "isotropic_a_MHz": {"HSE06": -12.7, "DD-PBE0": -12.5, "PBEsol": -9.52}, "core's_part_of_a_in_HSE06_MHz": 3.96, "axial_b_MHz": {"HSE06": -5.62, "DD-PBE0": -5.62, "r²SCAN": -5.8, "PBEsol": -5.01}, "principal_values_in_HSE06_MHz": [-23.9, -7.2, -6.91], "axis_of_b_in_HSE06": "0.62 -0.44 0.65", "quadrupole_coupling_eQVzz/h_MHz": {"HSE06": 1.6, "DD-PBE0": 1.55, "r²SCAN": 1.44, "PBEsol": 1.26}, "η_in_HSE06": 0.47}, {"nucleus": "¹⁷⁷Hf", "count": 1, "role": "the one with the most spin in HSE06", "place_Å": "0.77 -2.24 1.58", "neighbours": "6 O at 2.07 to 2.40 Å and 1 F at 2.15 Å", "spin_on_each_atom": {"HSE06": 0.279, "DD-PBE0": 0.274, "r²SCAN": 0.269, "PBEsol": 0.241}, "spin_in_its_sphere_in_HSE06": {"s": 0.002, "p": 0.004, "d": 0.233}, "isotropic_a_MHz": {"HSE06": 6.59, "DD-PBE0": 8.76, "r²SCAN": 4.39}, "axial_b_MHz": {"HSE06": 7.57, "DD-PBE0": 7.77, "r²SCAN": 6.14, "PBEsol": 7.64}, "principal_values_in_HSE06_MHz": [21.7, -5.03, 3.07], "axis_of_b_in_HSE06": "0.98 0.09 0.19"}, {"nucleus": "¹⁷⁷Hf", "count": 1, "place_Å": "2.84 -2.15 3.93", "from_the_nearest_atom_with_the_most_spin_Å": 3.14, "neighbours": "7 O at 2.05 to 2.25 Å", "spin_on_each_atom": {"HSE06": 0.222, "DD-PBE0": 0.22, "r²SCAN": 0.218, "PBEsol": 0.201}, "spin_in_its_sphere_in_HSE06": {"s": 0.001, "p": 0.004, "d": 0.171}, "isotropic_a_MHz": {"HSE06": 0.62, "DD-PBE0": 1.84, "r²SCAN": -3.16}, "axial_b_MHz": {"HSE06": 8.51, "DD-PBE0": 8.67, "r²SCAN": 7.59, "PBEsol": 8.41}, "principal_values_in_HSE06_MHz": [17.6, -10.2, -5.6], "axis_of_b_in_HSE06": "0.10 -0.22 0.97"}, {"nucleus": "¹⁷⁷Hf", "count": 1, "place_Å": "5.48 -4.47 3.99", "from_the_nearest_atom_with_the_most_spin_Å": 5.74, "neighbours": "7 O at 2.03 to 2.26 Å", "spin_on_each_atom": {"HSE06": 0.004, "DD-PBE0": 0.004, "r²SCAN": 0.004, "PBEsol": 0.005}, "spin_in_its_sphere_in_HSE06": {"d": 0.003}, "isotropic_a_MHz": {"HSE06": 15.3, "DD-PBE0": 15.6, "r²SCAN": 14.6, "PBEsol": 16.2}, "axial_b_MHz": {"HSE06": 0.41, "DD-PBE0": 0.42, "r²SCAN": 0.38, "PBEsol": 0.45}, "principal_values_in_HSE06_MHz": [16.2, 15.1, 14.7], "axis_of_b_in_HSE06": "-0.53 0.79 -0.30"}], "agreement_between_methods": {"about": "Each is against HSE06. The overlap is 1 − Σ|s − s′|/Σ(|s| + |s′|) over all atoms, and is 1 where their spins are the same. The counts and the mean are over the shells above that have a principal value of 5 MHz or more in HSE06, and the mean is of the changes' sizes, in the principal value whose axis lies nearest to that of HSE06's largest. DD-PBE0 has nearly HSE06's share of exact exchange in this host, so their agreement is little test.", "DD-PBE0": {"overlap_of_the_atoms'_spins": 0.99, "shells_with_the_same_sign_of_a": "7 of 7", "same_strongest_shell": true, "mean_change_in_the_largest_principal_value_percent": 4}, "r²SCAN": {"overlap_of_the_atoms'_spins": 0.98, "shells_with_the_same_sign_of_a": "5 of 7", "same_strongest_shell": false, "mean_change_in_the_largest_principal_value_percent": 24}, "PBEsol": {"overlap_of_the_atoms'_spins": 0.92, "shells_with_the_same_sign_of_a": "7 of 7", "same_strongest_shell": false, "mean_change_in_the_largest_principal_value_percent": 21}}, "host_crystal": {"space_group": "Pca2_1", "primitive_cell_Å": ["0.0000 5.0301 0.0000", "0.0000 0.0000 5.0588", "5.2461 0.0000 0.0000"], "supercell_matrix": [[-2, 1, -1], [1, -2, -1], [-1, -2, 1]], "nearest_image_Å": 12.4}, "run_times": ["a rough start in PBEsol or PBEsol+U, an HSE06 relaxation, and the couplings in HSE06 and then in the three other methods, in VASP (144 atoms): 7,614 s on 16 vCPUs (Intel Xeon)."]}